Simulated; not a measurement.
{"formula": "C22H22CoN4O6", "space_group": "P-1", "property": "orbital make-up of the electronic states", "method": {"name": "r²SCAN+rVV10, with Löwdin's projections of the states", "program": "our DFT code", "known_error": "In our tests on 61 crystals, our DFT code and VASP agreed within 0.05 eV on a centre and 1 point on a share nine times in ten, but another choice of orbitals often changes a share by 10 to 60% of itself, and typically moves a centre by 0.1 eV, or by 0.3 for an early metal's d and 0.7 for a metal's p."}, "notes": ["Our DFT code projects the states on free atoms' orbitals, made orthogonal by Löwdin's method, and our own script averages over energy, so counts and shares are approximate.", "A shell's centre is the mean energy of the middle 80% of its filled states, over all its element's atoms, and its marks are the means around their 10% and 90% points. Its count includes its share of the bonds, so a formally empty shell has one too.", "What a shell has below the lowest energy that is counted, as in the 2s bands of N, O and F, is left out, so its count can be short.", "Energies are from the valence-band top, and states are counted down to −12 eV. A shell may have gaps between its marks, so its centre is a mean and needn't be a level. Weight in a distant band can pull a mark far out, and the centre too.", "The shares of the highest filled and the lowest empty state are means over any states that are degenerate with them. Those within 0.3 eV can differ, since a flatter band nearby can outweigh that state.", "The rest of the states lies in shells that aren't named, such as most elements' outer s, or in no orbital, as between the atoms. Most metals' empty p shells aren't projected on, so their neighbours' counts and shares take in part of that weight.", "The remaining notes are on the crystal's structure and ground state.", "Without a U, the gap in r²SCAN+rVV10 of a compound with moments on an open d shell can be several times too narrow.", "r²SCAN+rVV10 can choose the wrong magnetic order, or give one to a crystal that really has none."], "caution": "The crystal's structure or ground state is in some doubt; see the notes after the results.", "values": {"filled_shells": {"N 2p": {"electrons_per_atom": 3.3, "centre_eV": -4.83, "lower_mark_eV": -8.6, "upper_mark_eV": -1.2}, "H 1s": {"electrons_per_atom": 0.6, "centre_eV": -6.66, "lower_mark_eV": -9.7, "upper_mark_eV": -4.1}, "Co 3d": {"electrons_per_atom": 7.2, "centre_eV": -1.81, "lower_mark_eV": -4.9, "upper_mark_eV": -0.1}, "C 2p": {"electrons_per_atom": 2.6, "centre_eV": -5.8, "lower_mark_eV": -9.5, "upper_mark_eV": -2.4}, "O 2p": {"electrons_per_atom": 4.8, "centre_eV": -4.78, "lower_mark_eV": -8.6, "upper_mark_eV": -2.1}}, "shares_within_0.3_eV_of_the_valence_band_top_percent": {"Co 3d": 91, "O 2p": 4, "C 2p": 4, "the rest": 1}, "shares_within_0.3_eV_of_the_conduction_band_bottom_percent": {"C 2p": 64, "Co 3d": 19, "N 2p": 11, "H 1s": 2, "O 2p": 2, "the rest": 3}, "shares_of_the_highest_filled_state_percent": {"Co 3d": 88, "O 2p": 7, "C 2p": 4, "the rest": 1}, "shares_of_the_lowest_empty_state_percent": {"C 2p": 78, "N 2p": 11, "Co 3d": 5, "H 1s": 2, "O 2p": 1, "the rest": 3}, "other_spins_edge_below_the_valence_band_top_eV": 0.36, "other_spins_edge_above_the_conduction_band_bottom_eV": 0.03, "top_and_bottom_have_opposite_spins": false}, "structure": {"cell": {"a": 6.606, "b": 8.459, "c": 9.787, "alpha": 96.05, "beta": 94.95, "gamma": 93.97}, "sites": [["N", "2i", 0.0124, 0.5373, 0.5663], ["N", "2i", 0.1, 0.7668, 0.9591], ["H", "2i", 0.0121, 0.7574, 0.7517], ["H", "2i", 0.1536, 0.8927, 0.4026], ["H", "2i", 0.195, 0.7547, 0.1638], ["H", "2i", 0.1835, 0.2682, 0.5124], ["H", "2i", 0.1781, 0.2259, 0.6868], ["H", "2i", 0.2995, 0.3514, 0.8828], ["H", "2i", 0.2922, 0.8276, 0.6327], ["H", "2i", 0.3347, -0.0042, 0.8716], ["H", "2i", 0.3305, 0.4873, 0.1213], ["H", "2i", 0.3516, 0.1202, 1.0015], ["H", "2i", 0.3889, 0.336, 0.6385], ["Co", "1a", 0, 0, 0], ["C", "2i", 0.0843, 0.6941, 0.8306], ["C", "2i", 0.1245, 0.4666, 0.6529], ["C", "2i", 0.1535, 0.5439, 0.796], ["C", "2i", 0.188, 0.6923, 0.0608], ["C", "2i", 0.2463, 0.4691, 0.9026], ["C", "2i", 0.263, 0.5445, 0.0364], ["C", "2i", 0.2229, 0.3152, 0.6196], ["C", "2i", 0.3055, 0.9385, 0.4457], ["C", "2i", 0.3418, 0.0708, 0.2305], ["C", "2i", 0.382, 0.9036, 0.5744], ["C", "2i", 0.4231, 0.0349, 0.3704], ["O", "2i", 0.1565, 0.0272, 0.1928], ["O", "2i", 0.2645, 0.0844, 0.9133], ["O", "2i", 0.4625, 0.1396, 0.1581]], "relaxed_in": "r²SCAN+rVV10", "starting_structure": "a measured one from the Crystallography Open Database"}, "ground_state": {"method": "r²SCAN+rVV10", "program": "our DFT code", "energy_above_hull_meV_per_atom": 194, "magnetic_order": "ferromagnetic", "kind_of_order_is_decided_in_this_method": false}, "notes_on_the_results": {"notes": ["The remaining notes are on the crystal's structure and ground state.", "Its volume ends 6% smaller than in the measured structure from which it began. The calculation leaves out thermal and zero-point expansion.", "The magnetic order is undecided, since the lowest states are too close to rank with confidence.", "The gap depends on the order: in r²SCAN+rVV10 and on the same k-points, another state, with opposed spins and no net moment, has a gap that is 0.06 eV wider."]}, "run_times": {"this_property": ["Our DFT code, r²SCAN+rVV10 single point with density of states (55 atoms, 36 k-points, 378-point k-mesh for the density of states, spin-polarised): 5.1 min on 16 vCPUs (AMD EPYC)."]}}